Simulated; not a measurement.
{"formula": "Na3Dy2SbTe6", "space_group": "C2/m", "property": "effective masses", "method": {"name": "r²SCAN+rVV10 without spin–orbit coupling or phonons, as the bare bands' conductivity masses, averaged over each edge's carriers at 300 K", "program": "Our DFT code and BoltzTraP2 26.3.1", "known_error": "We have no test with 4f electrons in the core, and in our tests against HSE06 with spin–orbit coupling, r²SCAN's mean masses were 8% off for the electrons of 12 semiconductors and 13% off for the holes of nine, which were mostly too light."}, "notes": ["A carrier's mass is the harmonic mean over directions.", "The distance to the next band is the least at one k-point, among the states within 0.1 eV of the edge.", "Spin–orbit coupling on its heavy atoms can change the masses markedly.", "Real 4f levels, which are left out, can lie within the gap, and then take the place of a band edge.", "Coordinates of k are in the reciprocal axes of the conventional cell.", "The remaining notes are on the crystal's structure and ground state.", "Dy is calculated as trivalent, with its 4f electrons held in the core, so their moment and levels are left out. Its PAW file is pslibrary's, regenerated with an added f projector that was set by agreement with VASP.", "The gap in r²SCAN+rVV10 is typically 20 to 30% too narrow, by our tests.", "With spin–orbit coupling a gap in r²SCAN+rVV10 is usually too narrow, so it needn't be nearer the real one than the gap without.", "The ground state's values with spin–orbit coupling are our DFT code's without it, plus the changes that VASP finds in r²SCAN, since our DFT code can't add it with our PAW files that hold 4f electrons in the core."], "caution": "The crystal's structure or ground state is in some doubt; see the notes after the results.", "structure": {"cell": {"a": 7.621, "b": 13.198, "c": 7.831, "beta": 108.9}, "sites": [["Na", "2a", 0, 0, 0], ["Na", "4g", 0, 0.3364, 0], ["Dy", "4h", 0, 0.167, 0.5], ["Sb", "2d", 0, 0.5, 0.5], ["Te", "4i", 0.2454, 0, 0.7327], ["Te", "8j", 0.244, 0.3342, 0.7344]], "relaxed_in": "r²SCAN+rVV10", "starting_structure": "a calculated one from the Alexandria database"}, "values": {"electron_mass_mₑ": 1.0, "electron_masses_by_direction_mₑ": {"at 9° from the normal to the ab plane": 0.78, "at 9° from a": 1.0, "along b": 1.6}, "electron_density_of_states_mass_mₑ": 2.4, "effective_density_of_conduction_states_at_300_K_per_cm3": 9e+19, "conduction_bottom_at": "zone-boundary point k = (0, 1, 0)", "distance_to_the_next_conduction_band_eV": 0.03, "hole_mass_mₑ": 0.96, "hole_masses_by_direction_mₑ": {"at 7° from a": 0.59, "along b": 0.89, "at 7° from the normal to the ab plane": 3.1}, "hole_density_of_states_mass_mₑ": 3.2, "effective_density_of_valence_states_at_300_K_per_cm3": 1.5e+20, "valence_top_at": "near k = (0.2, 0.23, 0.14)", "distance_to_the_next_valence_band_eV": 0.15}, "ground_state": {"method": "r²SCAN+rVV10", "program": "our DFT code", "energy_above_hull_meV_per_atom": 4, "magnetic_order_without_4f_moments": "none"}, "notes_on_the_results": {"notes": ["The remaining notes are on the crystal's structure and ground state.", "The ground state's band edges weren't searched for again with spin–orbit coupling, so its gap with that may be too wide."]}, "run_times": {"this_property": ["Our DFT code, r²SCAN+rVV10 single point with band energies, 6 runs (12 atoms, 3×3×3 k-mesh): from 17 s (bands at 282 k-points) to 27 s (bands at 320 k-points) on 16 vCPUs (Intel Xeon), summing to 2.3 min.", "Our DFT code, r²SCAN+rVV10 single point with band energies (12 atoms, 3×3×3 k-mesh, bands at 1 k-point): 25 s on 4 vCPUs (Intel Xeon).", "BoltzTraP2, band interpolation and Boltzmann transport (12 atoms, 8 bands, 647 irreducible k-points): 34 s on 4 vCPUs (AMD EPYC).", "Together these used 40 vCPU-minutes."]}}